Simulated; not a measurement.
{"formula": "MgAuO2", "space_group": "Cmmm", "property": "Seebeck coefficient against doping and temperature", "of": {"carriers": "electrons"}, "method": {"name": "Boltzmann equation at a constant relaxation time, on HSE06's bands with spin–orbit coupling, as our own script fitted them to its levels and r²SCAN's", "program": "The DFT code and BoltzTraP2 26.3.1", "known_error": "In our tests on five undoped semimetals at 300 K, it had the wrong sign in two, and missed the measured coefficients by 8 to 79 μV/K, while it gave another, Fe₂VAl, a false gap of about 1 eV. In later tests with the DFT code on ScAs and WSi₂, whose bands overlap by over 1 eV, it had the right signs, and missed their small coefficients by up to 7 μV/K. Our only test on a doped crystal whose bands overlap by over 0.1 eV in r²SCAN was Cu₃SbSe₄, which is really a semiconductor, and there it missed measured coefficients by up to 370 μV/K."}, "notes": ["BoltzTraP2 interpolated the bands from 511 k-points that symmetry leaves distinct, and misses further points near the edges by about 1 meV.", "The undoped values hang on the gap, and the coefficient above all on the assumption that electrons and holes have the same relaxation time. At 300 K they hold only for a perfect crystal, since a real one's defects can outnumber so few carriers.", "Each mass is that of one parabolic band with as many electrons and the same conductivity or Seebeck coefficient. Those are of the electrons alone, and count the undoped crystal's own among them.", "While one sign of carrier conducts, the coefficient depends on how the relaxation time changes with energy, and not on its length. The second set of values has scattering in proportion to the density of states, which in doped crystals missed measurements by more, nearly always falling short, and sometimes had the wrong sign.", "Doping only moves the Fermi level in the static crystal's bands, which is crude at 10²¹ per cm³. Phonon drag and polarons are left out, and whether the crystal can be so doped or so heated isn't calculated."], "caution": "Some of these results are doubtful; see the notes after them.", "structure": {"cell": {"a": 5.648, "b": 11.21, "c": 3.03}, "sites": [["Mg", "4e", 0.25, 0.25, 0], ["Au", "2c", 0.5, 0, 0.5], ["Au", "2d", 0, 0, 0.5], ["O", "4i", 0, 0.1175, 0], ["O", "4j", 0, 0.3126, 0.5]], "relaxed_in": "r²SCAN", "starting_structure": "a calculated one from the Materials Project"}, "values": {"net_doping_per_cm3": [1e+18, 1e+19, 1e+20, 1e+21], "seebeck_coefficient_microvolt_per_K": {"300 K": [-705, -521, -324, -134], "600 K": [167, -114, -374, -189], "900 K": [150, 128, -170, -216]}, "seebeck_coefficient_with_scattering_by_density_of_states_microvolt_per_K": {"300 K": [-158, -472, -284, -105], "600 K": [302, 350, -30, -179], "900 K": [200, 210, 262, -135]}, "seebeck_coefficient_by_axis_microvolt_per_K": {"a": {"300 K": [-509, -492, -298, -118], "600 K": [338, 352, -206, -166], "900 K": [246, 256, 272, -128]}, "b": {"300 K": [-708, -513, -316, -123], "600 K": [-149, -398, -367, -170], "900 K": [-62, -108, -316, -193]}, "c": {"300 K": [-714, -530, -333, -144], "600 K": [155, -141, -388, -203], "900 K": [144, 117, -198, -232]}}, "conductivity_over_relaxation_time_1e18_per_ohm_m_s": {"300 K": [0.019, 0.19, 1.9, 17], "600 K": [0.38, 0.31, 1.4, 13], "900 K": [2.1, 1.9, 1.7, 10]}, "conductivity_over_relaxation_time_by_axis_1e18_per_ohm_m_s": {"a": {"300 K": [0.0019, 0.017, 0.16, 1.3], "600 K": [0.36, 0.17, 0.12, 0.86], "900 K": [2.0, 1.7, 0.65, 0.67]}, "b": {"300 K": [0.025, 0.25, 2.5, 22], "600 K": [0.17, 0.24, 1.7, 15], "900 K": [0.78, 0.78, 1.4, 11]}, "c": {"300 K": [0.03, 0.3, 3.0, 28], "600 K": [0.61, 0.5, 2.4, 22], "900 K": [3.4, 3.1, 3.0, 19]}}, "undoped_seebeck_coefficient_microvolt_per_K": {"300 K": 322, "600 K": 191, "900 K": 152}, "undoped_seebeck_coefficient_with_scattering_by_density_of_states_microvolt_per_K": {"300 K": 597, "600 K": 294, "900 K": 198}, "undoped_seebeck_coefficient_by_axis_microvolt_per_K": {"a": {"300 K": 619, "600 K": 332, "900 K": 245}, "b": {"300 K": -250, "600 K": -104, "900 K": -57}, "c": {"300 K": 310, "600 K": 180, "900 K": 146}}, "undoped_conductivity_over_relaxation_time_1e18_per_ohm_m_s": {"300 K": 0.0045, "600 K": 0.41, "900 K": 2.1}, "undoped_conductivity_over_relaxation_time_by_axis_1e18_per_ohm_m_s": {"a": {"300 K": 0.0045, "600 K": 0.4, "900 K": 2.0}, "b": {"300 K": 0.0022, "600 K": 0.17, "900 K": 0.79}, "c": {"300 K": 0.0069, "600 K": 0.65, "900 K": 3.5}}, "undoped_carriers_of_each_sign_per_cm3": {"300 K": 4.7e+16, "600 K": 4.7e+18, "900 K": 2.7e+19}, "fermi_level_above_the_conduction_band_bottom_eV": {"300 K": [-0.16, -0.1, -0.04, 0.04], "600 K": [-0.29, -0.24, -0.13, 0.0], "900 K": [-0.34, -0.33, -0.24, -0.05]}, "conductivity_mass_in_electron_masses": {"300 K": [1.5, 1.5, 1.5, 1.7], "600 K": [2.0, 2.0, 2.0, 2.2], "900 K": [2.6, 2.6, 2.6, 2.8]}, "seebeck_mass_in_electron_masses": {"300 K": [5.8, 5.8, 5.7, 5.2], "600 K": [4.7, 4.7, 4.7, 4.4], "900 K": [4.0, 4.0, 4.0, 3.8]}, "highest_power_factor_over_relaxation_time_1e10_W_per_m_K2_s": {"300 K": 32, "600 K": 45, "900 K": 47}, "doping_at_that_power_factor_per_cm3": {"300 K": 6e+20, "600 K": 1e+21, "900 K": 1e+21}, "seebeck_coefficient_at_that_power_factor_microvolt_per_K": {"300 K": -174, "600 K": -189, "900 K": -216}, "gap_of_these_bands_eV": 0.37}, "ground_state": {"method": "r²SCAN", "program": "dft", "energy_above_hull_meV_per_atom": 66, "magnetic_order": "none"}, "notes_on_the_results": {"notes": ["The bands are r²SCAN's, corrected by a fit to HSE06's own levels at 78 k-points. Near the edges the fit misses a point that is left out of it by about 6 meV, on average.", "The bands have a gap of 0.37 eV, against an overlap of 0.20 eV in r²SCAN with spin–orbit coupling.", "Within 0.3 eV of their bottom, the conduction bands have minima at a point near k = (0.15, 0.57, 0.27) (4 valleys). Here k is in the reciprocal axes of the conventional cell. Valleys with a barrier of under 15 meV between them count as one.", "If the real crystal has a gap, even HSE06 may leave it too narrow or closed, since the structure was relaxed without one, which can move the bonds that set it.", "The undoped crystal's own electrons and holes change the coefficient by 10 μV/K or more up to 10¹⁸ per cm³ at 300 K, up to 10²⁰ at 600 K and up to 10²⁰ at 900 K, and the second set's often at heavier doping and lower temperature too. Those values, of which some even have their sign reversed, hang on the gap, and on giving electrons and holes the same relaxation time.", "The values without an axis are for grains of all orientations side by side. It can conduct under 5% as well along a as it does at best, so the coefficient there is of little use, and a few carriers of the other sign can set it.", "The highest power factor is sought among the dopings of 10¹⁷ to 10²¹ per cm³ that give the coefficient the carriers' own sign, and leave the Fermi level within 0.5 eV of the gap. At 600 and 900 K it is still rising at one of those limits.", "The remaining notes are on the crystal's structure and ground state.", "The ground state's bands, in r²SCAN, touch or overlap only slightly, and that functional can close a real gap."]}, "run_times": {"this_property": ["r²SCAN+SOC single point with band energies, 10 runs (8 atoms, 528 k-points): from 13 s (bands at 16 k-points) to 32 s (bands at 129 k-points) on 16 vCPUs (Intel Xeon), summing to 3.7 min.", "Gaussian-process model of a hybrid's correction to the bands, 4 runs: 1 s each on 4 vCPUs (Intel Xeon), summing to 4 s.", "HSE06+SOC single point with band energies, 3 runs (8 atoms, 48 k-points, light settings): from 54 s (bands at 19 k-points) to 62 s (bands at 24 k-points) on 16 vCPUs (Intel Xeon), summing to 3.0 min.", "BoltzTraP2, band interpolation and Boltzmann transport (8 atoms, 2 bands, 511 irreducible k-points): 23 s on 4 vCPUs (Intel Xeon).", "BoltzTraP2, band interpolation and search for valleys (8 atoms, 2 bands, 511 irreducible k-points): 20 s on 4 vCPUs (Intel Xeon).", "Together these used 1.8 vCPU-hours."]}}